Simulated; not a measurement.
{"formula": "Sc5TaC4", "space_group": "C2/m", "property": "optical response and colour of a metal", "method": {"name": "r²SCAN", "program": "dft", "known_error": "In our tests on 21 metals, its reflectance near 633 nm missed the measured one by 4 percentage points in the median, but by 19 to 28 in copper, TiN and AuAl₂, and in an earlier test by 38 in VN."}, "notes": ["The spectrum is that of independent particles, without local fields or spin–orbit coupling. The free electrons' damping isn't calculated, but taken as 0.1 eV. The transitions between bands are smeared by 0.1 eV, and their lifetimes, which would smooth peaks and dips, are left out.", "A reflectance is a flat surface's at normal incidence, and the colour is that of its mirror reflection in daylight. They and ε are means over polarisations. The film is free-standing and has that mean ε, and the sunlight is AM1.5G. The sphere is far smaller than the wavelength, and a value for a range is a mean over photon energy.", "The lowest plasmon is taken as the first energy at which ε₁ rises through zero with an ε₂ under 2, or under 5 if that zero is sharp. The strongest peak of energy loss can lie far higher. Over 8 eV ε₁ often grazes zero, so the plasmon can be many eV wide, and another zero could have counted. Its energy hasn't been tested against measurement."], "structure": {"cell": {"a": 14.25, "b": 3.26, "c": 6.569, "beta": 103.22}, "sites": [["Sc", "2a", 0, 0, 0], ["Sc", "4i", 0.3334, 0, 0.6486], ["Sc", "4i", 0.3396, 0, 0.1857], ["Ta", "2c", 0, 0, 0.5], ["C", "4i", 0.1629, 0, 0.5848], ["C", "4i", 0.4994, 0, 0.7421]], "relaxed_in": "r²SCAN", "starting_structure": "a calculated one from the Alexandria database"}, "values": {"unscreened_plasma_energy_of_free_electrons_eV": 1.87, "least_unscreened_plasma_energy_over_polarisations_eV": 1.35, "polarisation_of_plasmon_and_onset": "in the direction in which the crystal conducts best", "lowest_plasmon_eV": 15.7, "interband_onset_eV": null, "reflectance_percent": {"450 nm": 32, "550 nm": 42, "633 nm": 50, "650 nm": 51}, "permittivity_at_633_nm": {"ε1": -1.2, "ε2": 15}, "interband_ε2": {"0.5 eV": 33, "0.75 eV": 26, "1 eV": 19, "1.25 eV": 19, "1.5 eV": 21, "2 eV": 14, "3 eV": 8.2, "5 eV": 7.5}, "plasmonic_quality_−ε1/ε2_at_633_nm": 0.08, "colour_CIELAB": {"L*": 71, "a*": 3, "b*": 12, "C*": 12}, "sunlight_absorbed_by_an_opaque_piece_percent": 53, "daylight_through_a_10_nm_film_percent": 38, "width_of_hyperbolic_range_eV": 0.0, "absorption_of_a_small_sphere_in_water_um2_per_um3": {"400 to 700 nm": 20, "700 to 1350 nm": 5.8}, "mean_interband_ε2_from_800_to_2500_nm": 23}, "ground_state": {"method": "r²SCAN", "program": "dft", "energy_above_hull_meV_per_atom": 0, "magnetic_order": "none"}, "notes_on_the_results": {"notes": ["The free electrons' plasma energy is 1.87 eV (2.2 along b, 2.0 at 16° from a and 1.4 at 29° from c). The plasmon is given for light polarised in the direction in which the crystal conducts best. That polarisation's ε₁ first rises through zero at 0.55 eV, but with an ε₂ of 41 that is too damped to count as a plasmon. The lowest zero that is sharp, or has little loss, is the plasmon at 15.70 eV.", "For light polarised in the direction in which the crystal conducts best, the ε₂ of the transitions between bands is already over 1 at 0.3 eV, the lowest energy that is looked at, so no onset is given. A clear window, in which it stays under 1 just above the plasmon, is looked for only where the plasmon lies under 5 eV.", "At 633 nm, by axis, ε is −2.5 + 16i at 34° from a, −1.5 + 14i along b and 0.43 + 16i at 47° from c. Depending on the polarisation, the reflectance runs from 48 to 54%, a contrast of 6 points.", "The absorption of a small sphere of it in water has no strong, clear peak between 0.5 and 5 eV, but rises to 46 μm² per μm³ by 5 eV. The sphere's plasmon needs ε₁ near −3.5 and a small ε₂.", "From 1.67 eV to 2.40 eV, ε₁ is negative for one polarisation and positive for another, and that is the widest of several such stretches. But to count as hyperbolic it has to be larger in size than ε₂ in both, and no such range is 0.05 eV wide. Within that stretch it comes nearest at 2.13 eV, where ε is −1.9 + 11i at 20° from a and 1.8 + 11i at 34° from c."]}, "run_times": {"this_property": ["r²SCAN single point with independent-particle optics (10 atoms, 450 k-points, 76 empty bands): 11 min on 16 vCPUs (AMD EPYC)."]}}